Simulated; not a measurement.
{"formula": "MgSn2Se4", "space_group": "C2", "property": "Bader charges", "method": {"name": "r²SCAN+rVV10, with Bader's analysis of the density", "program": "our DFT code", "known_error": "In our tests on over 100 crystals, our DFT code's and VASP's mean charges of an element differed by 0.01 e in the median, and by about 0.3 e at most, in perchlorates, where our DFT code's match a calculation with all the electrons."}, "notes": ["Sites are numbered by element in the order of the structure's list, and are given only where an element's atoms differ by 0.05 e or more.", "A Bader charge is not an oxidation state: in a salt it's usually smaller, and in an alloy it also counts how the atoms share the space.", "Our own script averages the atoms' charges, and gives any maximum of the density on a bond between two like atoms of a non-metal or metalloid to those atoms.", "The values leave out spin–orbit coupling."], "caution": "The crystal's structure or ground state is in some doubt; see the notes after the results.", "values": {"mean_charges_e": {"Mg": 1.64, "Sn": 1.12, "Se": -0.97}, "charges_of_unlike_sites_e": {"Sn1": 0.96, "Sn2": 1.27, "Se1": -0.94, "Se2": -1.0}, "mean_basin_volumes_Å3": {"Mg": 7.0, "Sn": 22.9, "Se": 37.9}}, "structure": {"cell": {"a": 8.524, "b": 9.192, "c": 6.537, "beta": 126.54}, "sites": [["Mg", "2a", 0, 0, 0], ["Sn", "2a", 0, 0.444, 0], ["Sn", "2b", 0, 0.7532, 0.5], ["Se", "4c", 0.223, 0.6526, 0.9591], ["Se", "4c", 0.2285, 0.8954, 0.4506]], "relaxed_in": "r²SCAN+rVV10", "starting_structure": "a calculated one from the Alexandria database"}, "ground_state": {"method": "r²SCAN+rVV10", "program": "our DFT code", "energy_above_hull_meV_per_atom": 130, "magnetic_order": "none"}, "notes_on_the_results": {"notes": ["The remaining notes are on the crystal's structure and ground state.", "At its size, the gap in r²SCAN+rVV10 is typically 20 to 40% too narrow, by our tests, and can be under half the real one."]}, "run_times": {"this_property": ["Our DFT code, r²SCAN+rVV10 single point with Bader charges (7 atoms, 192 k-points): 52 s on 4 vCPUs (Intel Xeon)."]}}